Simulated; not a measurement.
{"formula": "Tl2CuAuSe4", "space_group": "I-4", "property": "Bader charges", "method": {"name": "r²SCAN+rVV10, with Bader's analysis of the density", "program": "our DFT code", "known_error": "In our tests on over 100 crystals, our DFT code's and VASP's mean charges of an element differed by 0.01 e in the median, and by about 0.3 e at most, in perchlorates, where our DFT code's match a calculation with all the electrons."}, "notes": ["A Bader charge is not an oxidation state: in a salt it's usually smaller, and in an alloy it also counts how the atoms share the space.", "Our own script averages the atoms' charges, and gives any maximum of the density on a bond between two like atoms of a non-metal or metalloid to those atoms.", "Electrons between the atoms, as in an electride, count as an atom's unless the density has a maximum there.", "The values leave out spin–orbit coupling.", "The remaining notes are on the crystal's structure and ground state.", "r²SCAN+rVV10 puts Cu's and Ag's filled d levels too high, so such a compound's gap is typically 0.6 to 1.1 eV too narrow, and can close."], "values": {"mean_charges_e": {"Tl": 0.71, "Cu": 0.44, "Au": 0.02, "Se": -0.47}, "mean_basin_volumes_Å3": {"Tl": 26.9, "Cu": 15.3, "Au": 27.4, "Se": 29.4}}, "structure": {"cell": {"a": 5.951, "c": 12.099}, "sites": [["Tl", "2a", 0, 0, 0], ["Tl", "2c", 0, 0.5, 0.25], ["Cu", "2b", 0, 0, 0.5], ["Au", "2d", 0, 0.5, 0.75], ["Se", "8g", 0.2175, 0.2355, 0.6189]], "relaxed_in": "r²SCAN+rVV10", "starting_structure": "a calculated one from the Open Quantum Materials Database"}, "ground_state": {"method": "r²SCAN+rVV10", "program": "our DFT code", "energy_above_hull_meV_per_atom": 88, "magnetic_order": "none"}, "run_times": {"this_property": ["Our DFT code, r²SCAN+rVV10 single point with Bader charges (8 atoms, 432 k-points): 29 s on 16 vCPUs (Intel Xeon)."]}}